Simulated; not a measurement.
{"fragment": "HCOO", "formula": "CHO2", "covered_by": "Cl*, 8 in the cell, or 7.2 a nm²", "face": "Mo(321)", "about": "Part of a network of reactions for the thermal atomic layer deposition of Mo on itself. The slab was cut from the crystal at rev-vdW-DF2's lattice (a = 3.149 Å), and is 8.2 Å thick, with its lowest 45% of atoms held. It has narrow (110) terraces, between close-packed steps. In rev-vdW-DF2's tests of this slab with Cl, CO and an adatom, a finer k-mesh than the energies' moved an energy of adsorption by up to 0.02 eV (0.9%), a wider cell (where the site was the same) by 0.010 eV (0.5%), and more held layers by 0.007 eV (0.4%), where the percentages are of those energies' mean size.", "method": "Plane-wave PAW DFT in our DFT code. rev-vdW-DF2 made the structures and vibrations, from starts that learned potentials proposed, and r²SCAN+rVV10, optB88-vdW and RPBE are single points on those structures. optB88-vdW is close kin to rev-vdW-DF2, so their agreement shows little. RPBE has no dispersion, so it binds large fragments too weakly, to the slab and to each other. A star marks what is adsorbed. Energies are electronic, with no zero-point energy unless they say so. PET-MAD ran with D3 dispersion. The slab is Mo66, with its lowest 30 atoms held, in a cell of 1.11 nm² by 25 Å, with a dipole correction. Its k-mesh is 2×2 shifted for structures and 3×3 for energies, which are extrapolated from a Gaussian smearing of 0.2 eV. Each energy had a search for lower electronic states. rev-vdW-DF2's also tested for a magnet, and the other methods have spin only where it found one. In a bond or a structure the slab's atoms are marked (s) and the layer's (l), and z is from the slab's highest atom under the layer alone. Atoms count as bonded within 1.22 times the sum of their covalent radii plus 0.1 Å, and hollows of different stacking aren't told apart. Wavenumbers are with the slab held still, so by the reduced mass the stretch of a bond to one of its atoms is too low, by up to about half where that atom is much the lighter. The layer is held still too, so the stretch of a heavy atom's bond to one of its light atoms can be several times too low. The layer's copies are spectators, and whatever the equation names is added to them. Every structure has that same count, which stay whole on the slab but are arranged anew, and its energy is taken against the layer alone, as its own search arranged it, which needn't be the lowest way. What is added can squeeze the spectators into the rest of a small cell, which can cost more than on a wide face at this coverage. Only a metal atom that is added, bare or in a complex, may bond to spectators, and not if one of its ligands is their like. Any other bond to one counts as another species, and so as another step. Whether such a layer would form, or last at a process's temperature, isn't tested here.", "the_layer_alone_in_rev-vdW-DF2": {"copies_by_their_bonds": {"Cl to 2 Mo": 5, "Cl to 3 Mo": 3}}, "known_errors": ["Against 9 binding energies of H, O and small molecules on Ru, Rh and Ir, derived from measurements, the mean absolute error was 0.33 eV (29% of the mean size) in rev-vdW-DF2, 0.49 (43%) in r²SCAN+rVV10, 0.33 (29%) in optB88-vdW and 0.29 (25%) in RPBE. In rev-vdW-DF2, all of them were too strong. RPBE's error is mostly that of NH₃ and two alkanes, which it binds too weakly or not at all. In rev-vdW-DF2, 7 differences between them of over 0.2 eV (0.61 on average) were 25% off, and 100% had the right sign. So rev-vdW-DF2 missed our pass mark (0.2 eV and 25%, with differences under 50% off and 85% right in sign). Trends between faces are barely tested. No measured case had a halogen, a precursor or a large ligand, or was on Mo or a compound.", "That check is of clean faces. Among spectators only two values were checked, water's binding among O on Ru and CO's barrier to burning among O on Rh (with 0.44 of a layer, against the measured 0.5), and the mean absolute error was 0.18 eV (20% of the mean size) in rev-vdW-DF2, 0.33 (37%) in r²SCAN+rVV10, 0.18 (21%) in optB88-vdW and 0.27 (30%) in RPBE. These are too few for a pass.", "A lower arrangement may exist. A fragment that is no step's reactant has seldom had such a start.", "Of 161 random states and tops on covered faces, a search twice as long from another seed found one lower by over 0.1 eV for 29 (18%), by 1.12 eV at most, and only a higher one for 25. It found one for 1 of the 2 that had none.", "In 14 random cases with no spin in the narrower cells, VASP's r²SCAN+rVV10 gave the saddles' heights over their two ends within 0.008 eV of this program's on average (1.0% of their mean size), and 0.04 eV at worst."], "search": "The learned potential PET-MAD relaxed 68 starts, and then 32 changes to the lowest. Another learned potential relaxed the lowest again. DFT relaxed 5 of the proposed structures.", "reaction": "2 H2O(g) + CH4(g) → HCOO* + 3.5 H2(g)", "its_energy_eV": {"covered": {"rev-vdW-DF2": 0.71, "r²SCAN+rVV10": 0.8, "optB88-vdW": 0.61, "RPBE": 1.93, "range": "1.32 eV, 130% of their mean size (0.19 eV without RPBE)", "signs": "agree"}, "clean": {"rev-vdW-DF2": -0.43, "r²SCAN+rVV10": -0.39, "optB88-vdW": -0.59, "RPBE": 0.28}}, "rise_from_the_clean_face_eV": {"rev-vdW-DF2": 1.14, "r²SCAN+rVV10": 1.19, "optB88-vdW": 1.2, "RPBE": 1.65, "range": "0.51 eV, 39% of their mean size (0.06 eV without RPBE)", "signs": "agree"}, "in_rev-vdW-DF2": {"bonded": "O to 1 Mo (×2)", "bonded_on_the_clean_face": "O to 1 Mo (×2)", "bonds_to_the_slab_Å": {"O1–Mo(s)": [2.11], "O4–Mo(s)": [2.15]}, "own_bonds_Å": {"O1–C2": 1.27, "C2–H3": 1.1, "C2–O4": 1.26}, "bader_charge_e": -0.65, "bader_charges_e": {"O1": -1.16, "C2": 1.58, "H3": 0.09, "O4": -1.16}, "work_function_eV": {"the_layer_alone": 5.08, "with_it": 4.74}, "wavenumbers_cm-1": "125 151 174 287 319 329 742 974 1318 1336 1515 2976", "to_the_nearest_spectators_Å": ["O4–Cl(l) 2.91", "O1–Cl(l) 2.91", "O1–Cl(l) 2.94"], "structure_Å": "O1 0.00 0.00 1.85; C2 -0.55 1.04 2.32; H3 -0.18 1.43 3.28; O4 -1.50 1.65 1.75; Mo(s) -0.40 -0.89 -0.03; Mo(s) -2.30 0.91 -0.10; Cl(l) -1.28 4.36 0.71; Cl(l) 2.58 0.59 0.65; Cl(l) -0.31 -2.90 1.54"}, "run_times": ["a search for a fragment's layers with the learned potential PET-MAD (84 atoms): 1,745 s on 16 vCPUs (AMD EPYC).", "anneals by molecular dynamics, and relaxations with a learned potential, and not DFT (74 atoms): 164 s on one shared H100.", "relaxations with a learned potential, and not DFT, 2 runs (74 to 78 atoms): 1 s each on one shared H100.", "rev-vdW-DF2 relaxation of a slab in our DFT code, 10 runs (74 to 78 atoms): 88 to 332 s each on 16 vCPUs (AMD EPYC, Intel Xeon).", "rev-vdW-DF2 single point on a slab in our DFT code, with a search for lower electronic states, 4 runs (74 to 78 atoms): 23 to 572 s each on 16 vCPUs (AMD EPYC, Intel Xeon).", "a search for a fragment's poses with the learned potential PET-MAD (70 atoms): 503 s on 16 vCPUs (AMD EPYC).", "a search for a fragment's poses among spectators with the learned potential PET-MAD (78 atoms): 510 s on 16 vCPUs (Intel Xeon).", "r²SCAN+rVV10 single point on a slab in our DFT code, with a search for lower electronic states, 2 runs (74 to 78 atoms): 155 to 201 s each on 16 vCPUs (AMD EPYC).", "optB88-vdW single point on a slab in our DFT code, with a search for lower electronic states, 2 runs (74 to 78 atoms): 78 to 93 s each on 16 vCPUs (AMD EPYC).", "RPBE single point on a slab in our DFT code, with a search for lower electronic states, 2 runs (74 to 78 atoms): 65 to 102 s each on 16 vCPUs (AMD EPYC, Intel Xeon).", "rev-vdW-DF2 force constants of an adsorbate by finite differences in our DFT code (78 atoms): 793 s on 16 vCPUs (Intel Xeon)."]}